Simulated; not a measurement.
{"formula": "TiIrIn", "space_group": "C2/m", "property": "Mössbauer parameters", "of": {"nucleus": "193Ir"}, "method": {"name": "r²SCAN", "program": "dft", "known_error": "These runs use's own PAW data, which differ from the ground state's."}, "notes": ["Spin–orbit coupling is left out, which can move the gradients at and beside Ir and In. In our tests it moved some heavy elements' by next to nothing, and Bi's in Bi₂Se₃ by over half."], "structure": {"cell": {"a": 5.911, "b": 5.91, "c": 6.495, "beta": 95.44}, "sites": [["Ti", "4g", 0, 0.247, 0], ["Ir", "4i", 0.2646, 0, 0.2205], ["In", "4i", 0.2281, 0, 0.6414]], "relaxed_in": "r²SCAN", "starting_structure": "a calculated one from the Alexandria database"}, "values": {"sites": {"Ir": {"isomer_shift_mm_per_s": 2.41, "quadrupole_splitting_mm_per_s": -4.75, "Vzz_1e21_V_per_m2": -30.6, "asymmetry": 0.18, "Vzz_axis": "at 74° to its shortest bond (to Ti)"}}}, "ground_state": {"method": "r²SCAN", "program": "dft", "energy_above_hull_meV_per_atom": 79, "magnetic_order": "none"}, "notes_on_the_results": {"notes": ["The parameters are for atoms at rest. Velocities are for the γ ray of 73 keV. The splitting has the sign of eQVzz, for the ground level's tabulated quadrupole moment Q of +751 mb (Stone, IAEA, INDC(NDS)-0833, 2021).", "By Löwdin's projections in the DFT code, Ir's d orbitals hold 8.03 electrons, and dxy + dx²−y² − (dxz + dyz)/2 − dz² is −0.03, with z along the axis of Vzz. These counts move charge from anions to cations, so they compare only between sites with like neighbours, and to about 0.03 electron. A positive imbalance makes Vzz more positive, but uneven p orbitals, which aren't counted, often outweigh it.", "The isomer shift is against Ir metal, from the density at the nucleus by a straight line that is fitted to the measured shifts of 7 sites. So few sites make the known error itself unsure, and five of them are complex ions, which we calculated in salts of our own choice."]}, "run_times": {"this_property": ["r²SCAN single point with electric field gradients (6 atoms, 3,600 k-points): 47 s on 16 vCPUs (Intel Xeon).", "r²SCAN single point with electric field gradients on a coarser k-mesh as a check (6 atoms, 1,575 k-points): 83 s on 4 vCPUs (Intel Xeon).", "r²SCAN single point (6 atoms, 810 k-points): 36 s on 4 vCPUs (AMD EPYC).", "Together these used 20 vCPU-minutes."]}}